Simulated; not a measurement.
{"formula": "ZnS", "space_group": "P6_3mc", "property": "spin–orbit splittings at the band edges", "method": {"name": "r²SCAN with spin–orbit coupling", "program": "dft", "known_error": "In our tests on 11 semiconductors with no atom heavier than tellurium, r²SCAN's split-off energies were typically 5% under the measured ones (in Carrier and Wei, arXiv:cond-mat/0403409), while its gaps are usually too narrow, and its spin splittings have had only one test against measurement (Sakano et al., arXiv:1205.3005)."}, "notes": ["The bands, and so the gap, were made self-consistent with spin–orbit coupling, with no atom moved.", "The remaining notes are on the crystal's structure and ground state.", "The gap in r²SCAN is typically 20 to 30% too narrow, by our tests."], "caution": "Some of these results are doubtful; see the notes after them.", "values": {"r²SCAN_gap_without_the_coupling_eV": 2.73, "r²SCAN_gap_with_the_coupling_eV": 2.71, "valence_top_at": "Γ", "conduction_bottom_at": "Γ", "valence_spin_splitting_meV": 0, "valence_spin_splitting_coefficient_α_eV_Å": "under 0.05", "conduction_spin_splitting_meV": 0, "conduction_spin_splitting_coefficient_α_eV_Å": "under 0.05"}, "measured": ["Measured: band gap 3.84 eV (6H)."], "structure": {"cell": {"a": 3.809, "c": 18.688}, "sites": [["Zn", "2a", 0, 0, 0], ["Zn", "2b", "1/3", "2/3", 0.1668], ["Zn", "2b", "1/3", "2/3", 0.8332], ["S", "2a", 0, 0, 0.1251], ["S", "2b", "1/3", "2/3", 0.2916], ["S", "2b", "1/3", "2/3", 0.9581]], "relaxed_in": "r²SCAN", "starting_structure": "a calculated one from the Materials Project"}, "ground_state": {"method": "r²SCAN", "program": "dft", "energy_above_hull_meV_per_atom": 0, "magnetic_order": "none"}, "notes_on_the_results": {"notes": ["Without the coupling, the valence edge at Γ has three levels within 28 meV. With it, the second pair of levels there lies 15 meV lower than the first, and the third 67 meV lower. The closest fit to one threefold level has a split-off energy of 55 meV. That doesn't count as a value, since without the coupling another level lies only 219 meV beyond them, and may be among those pairs.", "Without the coupling, the conduction edge isn't a threefold level that lies clear of the other bands, so it gets no split-off energy.", "Spins at the valence edge: the band's two branches lie within 1 meV of each other. Near Γ they have no splitting that is linear in k, or one with a coefficient under 0.05 eV Å.", "Spins at the conduction edge: the band's two branches lie within 1 meV of each other. Near Γ they have no splitting that is linear in k, or one with a coefficient under 0.05 eV Å."]}, "run_times": {"this_property": ["r²SCAN+SOC single point with band energies (12 atoms, 72 k-points, with a search for the band edges): 2.1 min on 16 vCPUs (AMD EPYC)."]}}